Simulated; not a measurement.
{"formula": "MgPu2Br6", "space_group": "C2/m", "property": "electric field gradients and quadrupole couplings", "method": {"name": "r²SCAN+rVV10", "program": "dft", "known_error": "In our tests on 74 crystals, none a known magnet or with a U, 83 quadrupole couplings lay typically 10% from the measured ones, but small ones can be far off, and in four salts with nearly degenerate d orbitals Fe's Mössbauer splittings were mostly 1.6 to 3 times too large."}, "notes": ["The gradients are for atoms at rest. Vzz is the tensor's principal value of largest size. A coupling is the size of eQVzz/h, for the isotope's tabulated quadrupole moment Q (Stone, IAEA, INDC(NDS)-0833, 2021). A site's number counts its element's sites in the structure's order.", "Spin–orbit coupling is left out, which can move the gradients at and beside Pu. In our tests it moved some heavy elements' by next to nothing, and Bi's in Bi₂Se₃ by over half.", "The gradients are those of the magnetic state, whose order, uneven filling of the orbitals or slight distortion can give a site a gradient or an asymmetry that the structure's symmetry forbids. Where it makes a site's atoms differ, the largest is given. An NQR line leaves out the hyperfine field of that order, which would split it.", "The remaining notes are on the crystal's structure and ground state.", "A partly filled 5f shell has several states in r²SCAN, and a calculation can end in one that is up to 0.1 eV per atom above the lowest, with another gap and another ranking of the magnetic orders. In our tests, r²SCAN put plutonium's dihalides, Pu₂Cl₅ and Pu₂Br₅ 50 to 150 meV per atom below mixtures of the metal and the trihalide. That is doubtful, since a study of the phase diagram of Pu and PuCl₃ found no lower chloride (Los Alamos report LADC-5728).", "r²SCAN puts the filled 5f levels of plutonium too high and the empty ones too low, so the real gap may be much wider than r²SCAN's, as it was by 1.5 to 2 eV in our tests of three dioxides.", "The ground state's two gaps alone don't show whether spin–orbit coupling has inverted the bands.", "r²SCAN+rVV10 can choose the wrong magnetic order, or give one to a crystal that really has none."], "caution": "The crystal's structure or ground state is in some doubt; see the notes after the results.", "structure": {"cell": {"a": 15.332, "b": 3.89, "c": 9.582, "beta": 106.21}, "sites": [["Mg", "2a", 0, 0, 0], ["Pu", "4i", 0.3256, 0, 0.642], ["Br", "4i", 0.0207, 0, 0.2908], ["Br", "4i", 0.3147, 0, 0.3308], ["Br", "4i", 0.375, 0, 0.9712]], "relaxed_in": "r²SCAN+rVV10", "starting_structure": "a calculated one from the Alexandria database"}, "values": {"sites": {"Mg": {"Vzz_1e21_V_per_m2": 0.24, "asymmetry": 0.77, "isotope": "25Mg", "quadrupole_coupling_size_MHz": 1.17, "highest_NQR_line_MHz": 0.321}, "Pu": {"Vzz_1e21_V_per_m2": null}, "Br1": {"Vzz_1e21_V_per_m2": 6.43, "asymmetry": 0.39, "Vzz_axis": "towards a neighbouring Mg", "isotope": "79Br", "quadrupole_coupling_size_MHz": 48.0, "highest_NQR_line_MHz": 24.6}, "Br2": {"Vzz_1e21_V_per_m2": 2.01, "asymmetry": 0.06, "Vzz_axis": "at 41° to its shortest bond (to Pu)", "isotope": "79Br", "quadrupole_coupling_size_MHz": 15.0, "highest_NQR_line_MHz": 7.5}, "Br3": {"Vzz_1e21_V_per_m2": -5.98, "asymmetry": 0.68, "Vzz_axis": "at 76° to its shortest bond (to Mg)", "isotope": "79Br", "quadrupole_coupling_size_MHz": 44.7, "highest_NQR_line_MHz": 24.0}}}, "ground_state": {"method": "r²SCAN+rVV10", "program": "dft", "energy_above_hull_meV_per_atom": 55, "magnetic_order": "ferromagnetic", "kind_of_order_is_decided_in_this_method": false}, "notes_on_the_results": {"notes": ["In 10²¹ V/m², Vzz comes out as +18.0 (asymmetry 0.35) at Pu. That isn't given as a value, since the f shell may be partly filled, and this calculation can't be relied on for which of its orbitals are filled.", "By Löwdin's projections, Br1's p orbital along the axis of Vzz holds 1.80 electrons, and the two across it 1.79 each on average; Br2's p orbital along the axis of Vzz holds 1.73 electrons, and the two across it 1.74 each on average; Br3's p orbital along the axis of Vzz holds 1.85 electrons, and the two across it 1.85 each on average. These counts move charge from anions to cations, so they compare only between sites with like neighbours, and to about 0.03 electron. In our tests an imbalance of under 0.2 electron followed the gradient poorly.", "The remaining notes are on the crystal's structure and ground state.", "The ground state's moments on plutonium are the spins alone, without the orbital moments that spin–orbit coupling brings. The real moments on plutonium, and their order, may be quite different, or they may vanish.", "The magnetic order is undecided, since the lowest states are too close to rank with confidence."]}, "run_times": {"this_property": ["r²SCAN+rVV10 single point with electric field gradients (9 atoms, 160 k-points, spin-polarised): 66 s on 16 vCPUs (Intel Xeon).", "r²SCAN+rVV10 single point (9 atoms, 160 k-points, spin-polarised): 74 s on 16 vCPUs (Intel Xeon).", "Together these used 37 vCPU-minutes."]}}